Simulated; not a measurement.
{"formula": "ScCo4Au", "space_group": "F-43m", "property": "band gap", "method": {"name": "HSE06, without phonons or spin–orbit coupling", "program": "dft", "known_error": "In our tests HSE06 closed several narrow gaps, of up to 0.3 eV, and an optical one of 0.75 eV. A zero can also be false where the real crystal has a lower symmetry."}, "notes": ["The remaining notes are on the crystal's structure and ground state.", "r²SCAN puts the magnetic metals Cr, Fe and Co too low in energy beside many of their compounds, so one that has been made can seem unstable, most of all where that element is among its competing phases.", "r²SCAN can give a metal moments that are too large, or that the real one lacks, and can choose the wrong order."], "values": {"band_gap_eV": 0.0}, "structure": {"cell": {"a": 6.836}, "sites": [["Sc", "4a", 0, 0, 0], ["Co", "16e", 0.6259, 0.6259, 0.6259], ["Au", "4c", 0.25, 0.25, 0.25]], "relaxed_in": "r²SCAN", "starting_structure": "a calculated one from the Alexandria database"}, "ground_state": {"method": "r²SCAN", "program": "dft", "energy_above_hull_meV_per_atom": 104, "band_gap_eV": 0.0, "band_gap_with_spin_orbit_eV": 0.0, "magnetic_order": "ferromagnetic"}, "notes_on_the_results": {"notes": ["It isn't counted as a half-metal in HSE06: the minority spin has a gap of 0.14 eV, but the Fermi level lies at or beyond its lower edge."]}, "run_times": {"this_property": ["HSE06 single point with band energies (6 atoms, 6×6×6 k-mesh, bands at 7 k-points, spin-polarised): 24 s on 16 vCPUs (AMD EPYC).", "HSE06 single point (6 atoms, 6×6×6 k-mesh, spin-polarised): 29 s on 16 vCPUs (Intel Xeon).", "Together these used 14 vCPU-minutes."]}}